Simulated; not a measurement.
{"formula": "Cu3Cr4Ti2Se12", "space_group": "C2/c", "property": "relaxed structure and formation energy", "method": {"name": "r²SCAN", "program": "dft", "known_error": "On magnetic metals in our tests, it missed measured formation enthalpies by 0.08 eV per atom and volumes by 2% on average. Its competing phases and elements may have used any of our builds. Put on one zero, their energies agreed within 0.13 meV per atom in nine of ten, but about one magnetic run in fifty ended in another state."}, "notes": ["A learned potential took the relaxation's first steps, and DFT finished it. No distortion of lower symmetry was looked for, except any that an order of spins or orbitals brings, so the crystal may be unstable against one.", "The hull is built from a list of measured and predicted phases of these elements, in the same method. Most of those were relaxed by a learned potential and then loosely by DFT, which in a few left the potential's cell as it was.", "In our tests the cohesive energies of 22 transition metals missed by 0.4 eV per atom on average, and a compound carries its elements' errors in proportion.", "The states at the Fermi level are averaged over about 0.1 eV.", "A label such as Cu1 counts that element's sites, in the structure's order.", "Our list of phases has no other structure of this formula, so none was compared.", "The relaxed crystal is itself among the listed phases, one from the Materials Project.", "Without a U, r²SCAN can turn an insulating sulfide or selenide with moments into a metal, as r²SCAN did GaV₄S₈ in our tests, though most such metals had no gap in HSE06 either.", "r²SCAN can give a metal moments that are too large, or that the real one lacks, and can choose the wrong order."], "structure": {"cell": {"a": 10.449, "b": 10.437, "c": 16.42, "beta": 107.54}, "sites": [["Cu", "4e", 0, 0.8686, 0.25], ["Cu", "8f", 0.1641, 0.3784, 0.5808], ["Cr", "4a", 0, 0, 0], ["Cr", "4c", 0.25, 0.25, 0], ["Cr", "8f", 0.1671, 0.496, 0.3332], ["Ti", "8f", 0.0842, 0.246, 0.166], ["Se", "8f", 0.0084, 0.2432, 0.0033], ["Se", "8f", 0.0779, 0.4909, 0.1707], ["Se", "8f", 0.0874, 0.0012, 0.1622], ["Se", "8f", 0.1609, 0.2515, 0.3305], ["Se", "8f", 0.174, 0.2605, 0.8379], ["Se", "8f", 0.2446, 0.008, 0.0059]], "relaxed_in": "r²SCAN", "before_relaxation": {"source": "a calculated one from the Materials Project", "space_group": "C2/c", "cell": {"a": 10.461, "b": 10.46, "c": 16.432, "beta": 107.37}, "sites": [["Cu", "4e", 0, 0.8738, 0.25], ["Cu", "8f", 0.1661, 0.3754, 0.5824], ["Cr", "4a", 0, 0, 0], ["Cr", "4c", 0.25, 0.25, 0], ["Cr", "8f", 0.1668, 0.4994, 0.3334], ["Ti", "8f", 0.0842, 0.2498, 0.1665], ["Se", "8f", 0.0088, 0.2427, 0.0033], ["Se", "8f", 0.078, 0.4944, 0.1715], ["Se", "8f", 0.0881, 0.005, 0.1617], ["Se", "8f", 0.1607, 0.2562, 0.3304], ["Se", "8f", 0.1741, 0.2576, 0.8385], ["Se", "8f", 0.2445, 0.0086, 0.0058]]}}, "values": {"formation_energy_eV_per_atom": -0.856, "energy_above_hull_meV_per_atom": 0, "cohesive_energy_eV_per_atom": 3.97, "band_gap_eV": 0.0, "states_at_fermi_level_per_eV_per_atom": 0.24, "unenhanced_sommerfeld_coefficient_mJ_per_K2_per_mol_of_atoms": 0.57, "density_g_per_cm3": 5.61, "volume_Å3_per_atom": 20.33, "magnetic_order": "ferromagnetic", "kind_of_order_is_decided_in_this_method": true, "net_moment_μB_per_formula_unit": 11.48, "dimensions_of_bonding": 3, "is_polar": false, "nearest_neighbours_Å": {"Cu–Se": 2.36, "Cr–Se": 2.53, "Ti–Se": 2.55}, "neighbours": {"Cu1 and Cu2": "4 Se at 2.36 to 2.39 Å [CuSe₄ tetrahedron]", "Cr1, Cr2 and Cr3": "6 Se at 2.53 to 2.55 Å [CrSe₆ octahedron, angles 85 to 95°]", "Ti": "6 Se (2 at 2.55, 2 at 2.56 and 2 at 2.58 Å) [TiSe₆ octahedron, angles 87 to 94°]", "Se1, Se2, Se3 and Se5": "1 Cu at 2.37 to 2.38 Å, 2 Cr at 2.54 to 2.55 Å and 1 Ti at 2.55 to 2.56 Å", "Se4": "1 Cu at 2.39 Å, 1 Cr at 2.55 Å and 2 Ti at 2.58 Å", "Se6": "1 Cu at 2.36 Å and 3 Cr at 2.53 Å"}, "shortest_distances_of_other_pairs_Å": {"Cr–Ti": 3.64, "Ti–Ti": 3.69, "Cr–Cr": 3.69}, "lowest_mixture_of_other_formulas": [{"formula": "CuCrTiSe4", "space_group": "Imma", "share_of_atoms": 0.667, "formation_energy_eV_per_atom": -0.927, "structure_is_from": "the Materials Project"}, {"formula": "CuCr2Se4", "space_group": "Fd-3m", "share_of_atoms": 0.333, "formation_energy_eV_per_atom": -0.709, "structure_is_from": "the Materials Project"}], "energy_above_that_mixture_meV_per_atom": -2}, "notes_on_the_results": {"notes": ["Through its 4 Se, each Cu shares corners with 8 Cr and 4 Ti. Through their 6 Se, Cr1 and Cr2 each share edges with 4 Cr and 2 Ti, and corners with 6 Cu. Through its 6 Se, Cr3 shares edges with 3 Cr and 3 Ti, and corners with 6 Cu. Through its 6 Se, Ti shares edges with 5 Cr and 1 Ti, and corners with 6 Cu.", "The formation energy is relative to fcc Cu, antiferromagnetic bcc Cr, ω-Ti (lower in r²SCAN than its usual form) and trigonal Se."]}, "run_times": {"relaxation_and_ground_state": ["The learned potential PET-OMat, first guess at the structure, which DFT may not use (42 atoms): 19 s on 4 vCPUs (AMD EPYC).", "r²SCAN single point, 16 runs: from 19 s (42 atoms, 16 k-points, spin-polarised) to 15 min (84 atoms, 72 k-points, spin-polarised) on 16 vCPUs, summing to 44 min.", "r²SCAN relaxation (42 atoms, 48 k-points, spin-polarised, 5 steps): 80 s on 16 vCPUs (AMD EPYC).", "r²SCAN single point with band energies (42 atoms, 144 k-points, bands at 104 k-points, spin-polarised): 6.5 min on 16 vCPUs (Intel Xeon).", "Together these used 14 vCPU-hours."]}}